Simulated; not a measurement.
{"formula": "Cu3Al", "space_group": "Pmmn", "property": "surface energy and work function", "of": {"face": "(1 0 0)", "termination": "Cu3Al, with Cu3Al at 2.10 Å beneath it as cut"}, "method": {"name": "r²SCAN on a slab", "program": "dft", "known_error": "In our r²SCAN tests, work functions were 0.2 eV too low on average and up to 0.7 (37 faces of 16 crystals), and five elements' mean surface energies within 21% of measurement; compounds' are untested."}, "notes": ["The surface stress is rough: in our test on one face of a metal, it went from 0.8 to 1.9 N/m with the mesh and the thickness.", "The slab is bare and stoichiometric. A learned potential (PET-OMat) chose its cut and starting positions, from which r²SCAN relaxed it. A reconstruction may have been missed, and no other thickness was tried."], "structure": {"origin_choice": 2, "cell": {"a": 4.189, "b": 5.12, "c": 4.492}, "sites": [["Cu", "2a", 0.25, 0.25, 0.1663], ["Cu", "4e", 0.25, 0.0009, 0.6629], ["Al", "2b", 0.25, 0.75, 0.1635]], "relaxed_in": "r²SCAN", "starting_structure": "a calculated one from the Materials Project", "slab": {"atoms": 24, "thickness_A": 12.6, "surface_cell": {"a": 4.49, "b": 5.12, "gamma": 90.0}}}, "values": {"surface_energy_J_per_m2": 1.52, "work_function_eV": 4.89, "tensile_surface_stress_averaged_over_directions_N_per_m": 2.8, "outer_atoms_move_out_from_slab_middle_A": {"Cu": -0.01, "Al": 0.08}}, "ground_state": {"method": "r²SCAN", "program": "dft", "energy_above_hull_meV_per_atom": 0, "magnetic_order": "none"}, "notes_on_the_results": {"notes": ["The cut breaks 26.1 Cu–Al (2.57 Å) and 26.1 Cu–Cu (2.56 to 2.57 Å) bonds per nm², for the two new faces together."]}, "run_times": {"this_property": ["The learned potential PET-OMat, first guess at the structure, which DFT may not use (8 atoms): 12 s on 4 vCPUs (AMD EPYC).", "The learned potential PET-OMat, screening and relaxations of candidate slabs, 3 runs (at most 112 atoms): from 24 s (1 face) to 87 s (12 faces) on 16 vCPUs (AMD EPYC), summing to 2.6 min.", "r²SCAN relaxation in a fixed cell, 6 runs (cell with vacuum, 4 steps): from 55 s (24 atoms, 72 k-points) to 11 min (48 atoms, 45 k-points) on 16 vCPUs (AMD EPYC), summing to 21 min.", "r²SCAN single point, 10 runs: from 8 s (8 atoms, 2,145 k-points) to 4.1 min (48 atoms, 91 k-points, cell with vacuum) on 16 vCPUs, summing to 10 min.", "Together these used 9.2 vCPU-hours.", "These runs were for 6 cuts of its faces together."]}}